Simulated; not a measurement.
{"formula": "Ba2Mn2OSe2F2", "space_group": "I4/mmm", "property": "barrier to an ion's migration", "of": {"ion": "F", "charge": -1, "mechanism": "vacancy", "path": "the easiest"}, "method": {"name": "r²SCAN in a supercell, on paths from nudged elastic bands in the learned potential PET-OMat", "program": "The DFT code, with UPET 0.3.1 and ASE 3.30 for the paths", "known_error": "For halide vacancies in seven simple salts in our tests, plain r²SCAN missed measured barriers by about 0.15 eV on average, and made the fluorides' too low; none of those tests was on a magnet."}, "notes": ["The barrier is the least energy, above the lowest form of one isolated vacancy, at which the hops that were found join into an endless path. The energy to make the vacancy, its binding to other defects, and zero-point motion are left out.", "The supercell has 81 atoms and repeats every 12.7 Å, with the crystal's lattice held. The vacancy is made by removing F⁻, against a uniform background charge, so no polaron goes with it.", "Each energy has its own size correction, for the strain between the defect and its periodic copies, which the potential finds in a cell of 324 atoms.", "The search follows a limited number of forms and hops, and can miss a lower path.", "Fixed settings of the search for hops, unless a run says otherwise: BFGS relaxes the defect's forms to 0.015 eV/Å or for 150 steps, whichever comes first. Each hop is first relaxed halfway along, in up to 5 of the roomiest ways past the atoms in between. Only hops that may bear on a barrier, and a few more, get a band, by one of those ways. Another way gets one only if its middle lies below that band's top, so a lower way can be missed. A band starts with 5 to 9 images between its ends, and has springs of 1 eV/Å² and the improved tangent. FIRE moves it to 0.3 eV/Å or for 25 steps, and then, with its top image climbing and looser limits for the others, to 0.04 eV/Å or for 80 steps. A band that passes a resting place is split there. A top image that hasn't settled is then moved on its own, by BFGS. A hop is given up if its ends relax to other places, if over 0.12 eV/Å is left on its top image, or if an atom jumps over 2.2 Å between images. In a larger cell BFGS relaxes each form and saddle to 0.01 eV/Å or for 110 steps, with a saddle kept from moving along its unstable mode, or along its band if none is found. It counts as lost there if its fastest atom's distance to one of its 4 nearest neighbours changes by over 0.3 Å. Any band still running 120 minutes into the search is stopped, and so is any relaxation at 180 minutes.", "Fixed settings of the denser bands in PET-OMat: up to 12 hops that still have no saddle, and may decide the easiest path or the barrier that was asked for, get such bands from two starts, and keep the lower. Those have 7 to 35 images between their ends, whatever number the run has set, and springs of 5 eV/Å². FIRE moves them whole for up to 250 steps, and only then do their top images climb, by BFGS. They are given up 220 minutes into the search, and in this potential the search's other two limits on time are 180 minutes longer than usual.", "Fixed settings of DFT's correction of a hop: it takes up to 10 quasi-Newton steps, which start from the potential's force constants and move no atom over 0.2 Å. They end once the next is predicted to change the energy by under 0.02 eV, or 0.06 after the last that is allowed, and that change is added. A saddle whose first forces reach 0.15 eV/Å (rms) is also tested by a step off it, if any step is left.", "The remaining notes are on the crystal's structure and ground state.", "r²SCAN can choose the wrong magnetic order, or give one to a crystal that really has none."], "caution": "Some of these results are doubtful; see the notes after them.", "structure": {"cell": {"a": 4.239, "c": 19.886}, "sites": [["Ba", "4e", 0, 0, 0.1715], ["Mn", "4c", 0, 0.5, 0], ["O", "2a", 0, 0, 0], ["Se", "4e", 0, 0, 0.4073], ["F", "4d", 0, 0.5, 0.25]], "relaxed_in": "r²SCAN", "starting_structure": "a calculated one from the Materials Project"}, "values": {"barrier_eV": 0.48, "path_crosses_the_crystal": "in the ab plane", "hops_calculated_in_DFT": [{"between": "two F sites", "length_Å": 3.0, "direction": "along ⟨110⟩", "saddle_above_the_lowest_form_eV": 0.48}], "neighbours_of_the_moving_ion": {"at_the_limiting_saddle": "2 Ba at 2.44 Å and 2 Se at 3.50 Å", "nearest_other_atom_there": "F at 3.26 Å", "nearest_Ba_there_had_they_not_moved": "2.16 Å", "nearest_Ba_when_it_is_on_its_lattice_site": "4 at 2.63 Å"}, "size_correction_in_the_barrier_eV": -0.01, "by_the_learned_potential_alone": {"barrier_eV": 0.56, "energies_along_the_limiting_hop_without_size_correction_eV": [0.0, 0.15, 0.45, 0.57, 0.44, 0.15, 0.0], "limiting_hop_bows_by_Å": 0.0}}, "ground_state": {"method": "r²SCAN", "program": "dft", "energy_above_hull_meV_per_atom": 0, "magnetic_order": "antiferromagnetic"}, "notes_on_the_results": {"notes": ["The potential's own figures, the neighbours at the saddle and the size corrections come from structures that the learned potential PET-OMat relaxed and DFT didn't. The potential was trained on PBE, and has no notion of charge.", "For the vacancy and the saddle, DFT's energy is that of a structure which the potential relaxed and DFT didn't, since DFT's forces on it were already small.", "The supercell's net moment is 0.0 μB with the vacancy at rest, and 0.0 at the saddle. Each was started from one pattern of spins, and other states of the spins or orbitals, which weren't searched, could shift the barrier.", "On the potential's vacancy and saddle, r²SCAN found forces of 0.05 eV/Å (rms), for which the change from relaxing, under 0.02 eV, was only estimated.", "Of 2 candidate hops, the potential has a finished band for each. With no correction for the cell's size, it has the limiting hop's top at 0.57 eV. The lowest hop that this calculation left to the potential is one of 4.24 Å along a, with its top at 2.00 eV.", "No barrier is given for all three directions, since F's sites don't join up in all three directions by hops of up to 6.3 Å, the longest that the search follows.", "To the potential this lattice is squeezed, with a mean pressure of 3.6 GPa, which can shift its own values. PET-OMat learned the oxides and fluorides of Mn with a Hubbard U. PET-OMat takes no spins as input, and learned mostly from parallel ones.", "In the supercell the potential has 0.57 eV for the saddle that limits its own easiest path, and on the same structures, with no atom moved, a second potential, MACE-MPA-0, has 0.36 eV.", "The remaining notes are on the crystal's structure and ground state.", "Without a U, the gap in r²SCAN of a compound with moments on an open d shell can be several times too narrow."]}, "run_times": {"this_property": ["The learned potential PET-OMat, relaxations and nudged elastic bands for a vacancy's hops, then single points of the smaller cell in MACE-MPA-0 (80 atoms, at least 2 paths, minima and saddles relaxed again with 323 atoms): 2.2 min on 16 vCPUs (AMD EPYC).", "The learned potential PET-OMat, finite-difference Hessian to precondition DFT's steps, 2 runs (80 atoms): 59 to 60 s each on 4 vCPUs (AMD EPYC).", "r²SCAN single point, 2 runs (80 atoms, 1 k-point, spin-polarised, charged cell): 25 to 27 s each on 16 vCPUs (AMD EPYC).", "Together these used 56 vCPU-minutes."]}}